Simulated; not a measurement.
{"formula": "Ba2GdTaO6", "space_group": "C2/m", "property": "Bader charges", "method": {"name": "r²SCAN, with Bader's analysis of the density", "program": "our DFT code", "known_error": "In our tests on over 100 crystals, our DFT code's and VASP's mean charges of an element differed by 0.01 e in the median, and by about 0.3 e at most, in perchlorates, where our DFT code's match a calculation with all the electrons."}, "notes": ["A Bader charge is not an oxidation state: in a salt it's usually smaller, and in an alloy it also counts how the atoms share the space.", "Our own script averages the atoms' charges, and gives any maximum of the density on a bond between two like atoms of a non-metal or metalloid to those atoms.", "The values leave out spin–orbit coupling.", "The remaining notes are on the crystal's structure and ground state.", "In a wide-gap oxide of Ti, V, Nb, Ta, Mo or W, the gap in r²SCAN is typically 0 to 15% below the measured edge of absorption, by our tests.", "With spin–orbit coupling a gap in r²SCAN is usually too narrow, so it needn't be nearer the real one than the gap without.", "r²SCAN can choose the wrong magnetic order, or give one to a crystal that really has none."], "caution": "The crystal's structure or ground state is in some doubt; see the notes after the results.", "structure": {"cell": {"a": 10.399, "b": 6.007, "c": 6.037, "beta": 125.36}, "sites": [["Ba", "4i", 0.2495, 0, 0.7474], ["Gd", "2a", 0, 0, 0], ["Ta", "2d", 0, 0.5, 0.5], ["O", "4i", 0.267, 0, 0.2195], ["O", "8j", 0.0247, 0.2656, 0.2924]], "relaxed_in": "r²SCAN", "starting_structure": "a calculated one from the Open Quantum Materials Database"}, "values": {"mean_charges_e": {"Ba": 1.58, "Gd": 2.12, "Ta": 3.0, "O": -1.38}, "mean_basin_volumes_Å3": {"Ba": 23.1, "Gd": 13.9, "Ta": 8.9, "O": 14.1}}, "ground_state": {"method": "r²SCAN", "program": "our DFT code", "energy_above_hull_meV_per_atom": 0, "magnetic_order": "ferromagnetic", "kind_of_order_is_decided_in_this_method": false}, "notes_on_the_results": {"notes": ["The remaining notes are on the crystal's structure and ground state.", "The magnetic order is undecided, since the lowest states are too close to rank with confidence.", "The gap depends on the order: in r²SCAN and on the same k-points, another state, with opposed spins and no net moment, has a gap that is 0.21 eV wider."]}, "run_times": {"this_property": ["Our DFT code, r²SCAN single point with Bader charges (10 atoms, 6×6×6 k-mesh, spin-polarised): 24 s on 16 vCPUs (Intel Xeon)."]}}